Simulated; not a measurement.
{"formula": "InAl3As4", "space_group": "P-43m", "property": "point defect", "of": {"defect": "interstitial Al"}, "method": {"name": "r²SCAN supercell at one k-point, searched from several starting structures in PBEsol, corrected for its size, and set against HSE06's band edges, with the energies of the states that are stable or nearly so from a larger supercell of 96 atoms", "program": "VASP 6.6.1, with our DFT code for the band edges and the permittivity, and pydefect 0.10.1 for the correction", "known_error": "This sort of defect wasn't checked systematically, but donors' levels deeper than 0.1 eV were 0.4 eV from measured ones on average, and anion vacancies' 0.6 eV; formation energies were 0.5 eV off for Schottky and Frenkel pairs, nearly all in halides, and a like calculation of neutral oxygen vacancies was 0.8 eV off; those tests had no larger supercell."}, "notes": ["The remaining notes are on the crystal's structure and ground state.", "The gap in r²SCAN is typically 20 to 30% too narrow, by our tests."], "caution": "Some of these results are doubtful; see the notes after them.", "structure": {"cell": {"a": 5.78}, "sites": [["In", "1a", 0, 0, 0], ["Al", "3c", 0, 0.5, 0.5], ["As", "4e", 0.2606, 0.2606, 0.2606]], "relaxed_in": "r²SCAN", "starting_structure": "an ordered model of a disordered alloy, made by putting other elements into a structure from the Materials Project or the Crystallography Open Database and relaxing it with the learned potential PET-OMat"}, "values": {"host_band_gap_eV": 2.18, "stable_charges": [3, 2, 1, 0], "further_charges_may_be_stable": true, "transition_levels": [{"charges": "+3/+2", "above_valence_band_eV": 0.95, "below_conduction_band_eV": 1.23}, {"charges": "+2/+1", "above_valence_band_eV": 1.09, "below_conduction_band_eV": 1.09}, {"charges": "+1/0", "above_valence_band_eV": 2.09, "below_conduction_band_eV": 0.09, "kind": "shallow donor"}], "formation_energy_with_fermi_level_at_valence_band_top_eV": {"+3": 0.36, "+2": 1.31, "+1": 2.4, "0": 4.48}, "formation_energy_with_fermi_level_in_mid_gap_eV": 3.48, "growth_for_these_energies": {"favours_the_defect": "most", "chemical_potentials_from_elements_at_0_K_eV": {"Al": -0.47}, "in_equilibrium_with": ["the phases into which the crystal would decompose, in its place", "elemental In", "solid AlAs from the Materials Project"]}, "opposite_growth": {"chemical_potentials_from_elements_at_0_K_eV": {"Al": -1.25}, "in_equilibrium_with": ["the phases into which the crystal would decompose, in its place", "elemental As", "solid InAs from the Materials Project"], "adds_to_formation_energy_eV": 0.78}, "unpaired_electrons": {"+3": 0, "+2": 1, "+1": 0}, "capture_of_a_carrier": {"charge_before": 2, "captures": "electron", "zero_phonon_line_eV": 1.09, "relaxation_energy_eV": 0.37, "mean_phonon_energy_meV": null, "huang_rhys_factor": null, "classical_barrier_to_nonradiative_capture_eV": null, "emission_peak_if_radiative_eV": 0.72, "emission_width_at_300_K_eV": 0.33}}, "ground_state": {"method": "r²SCAN", "program": "our DFT code", "energy_above_hull_meV_per_atom": 11, "magnetic_order": "none"}, "notes_on_the_results": {"notes": ["Charges from +3 to +1 were calculated, in a supercell of 48 atoms whose images lie 10.0 Å apart. There, at one mean-value k-point, away from Γ, VASP relaxed 15 defect structures with PBEsol, and then, with r²SCAN, the best at each charge that the defect held. A relaxation stops, often at its first step in the second functional, once it is predicted to gain under 4 meV more in the first or 8 meV in the second, and that gain is counted. One that runs out of steps may have up to 50 meV left. The size correction (after Kumagai and Oba) uses a static permittivity of 11.2.", "Aligned by the mean electrostatic potential, HSE06's valence-band top lies 0.21 eV below r²SCAN's, and its conduction-band bottom 0.08 eV above r²SCAN's, whose gap is 1.88 eV with the supercell's settings. Unless it is said below, a deep level stays put while those edges move, so its depth changes by that edge's shift.", "With r²SCAN, VASP also relaxed the states that are stable or nearly so in a larger supercell, of 96 atoms whose images lie 14.2 Å apart, and corrected them likewise. That changed their energies by −0.03 eV at +3, −0.09 eV at +2 and −0.08 eV at +1. The results include those changes, while the structures, the relaxation that follows a capture and any other state's energy are the first cell's. Counting from the valence-band top, the first cell alone gave (+3/+2) at 1.01 eV; (+2/+1) at 1.08 eV; (+1/0) shallow, about 0.093 eV from the conduction-band bottom by a hydrogen-like model.", "The level (+1/0) is shallow: no supercell had that charge, and a hydrogen-like model with a calculated band mass of 0.86 free-electron masses binds it by roughly 0.093 eV.", "At a charge of +3, it has 4 As at 2.44 Å. At a charge of +2, with one unpaired electron, it has 4 As at 2.47 Å and 4 Al at 3.00 Å. At a charge of +1, it has 3 Al at 2.68 Å, 1 In at 2.74 Å and 6 As at 2.83 to 2.95 Å.", "These energies put the crystal 11 meV per atom above its competing phases of other formulas, which is within the functional's error, so it is taken as level with them, which narrows the chemical potentials' range or fixes them. From its element at 0 K, whatever else that would form, it costs 0.47 eV less.", "At a charge of +2 the defect can capture an electron from the conduction-band bottom, which frees 1.09 eV. The atoms then rearrange, by 15.3 amu^½ Å in mass-weighted distance, and give 0.37 eV to phonons, so the emission peaks at 0.72 eV. Of that relaxation, 0.06 eV is the correction for the cell's size, mostly for the ions' polarisation beyond it. The motion and its forces are only those within the cell. An atom moves by 1.5 Å or more, so that distance is too long if a like site lies nearer. By the forces that set off that motion, the phonons' mean energy is 10 meV, and so the Huang–Rhys factor is 37. That makes the band 0.14 eV wide at half its height in the cold, and 0.33 eV at 300 K. The two states' parabolas cross 0.35 eV up, which is the classical barrier to capture without light. Any error in HSE06's gap passes into these energies. One pair of parabolas doesn't describe so long a move, so the phonons' energy, the Huang–Rhys factor and the barrier can't be trusted. In our tests in GaN, this method's emission peaks were 0.15 to 0.9 eV too low.", "No run was made at a charge of 0, so a deeper state there isn't ruled out. No run was made at a negative charge, since the search stops where PBEsol shows no level of the defect's own for more electrons, so such a state isn't ruled out.", "The size correction reaches 1.8 eV in the first supercell, so the energy at a charge of +3 is less sure. The charge +2 is stable by only 0.07 eV, which is within this method's error, so it may not be stable at all. Each charge's spin was chosen in PBEsol, at a k-point that splits degenerate levels, so a higher one may be the true one. Only its likeliest places were calculated, so a lower one may have been missed. Only the nearest neighbours are listed, so longer bonds may be left out."]}, "run_times": {"this_property": ["Our DFT code, r²SCAN single point (8 atoms, 54 k-points): 5 s on 4 vCPUs (AMD EPYC).", "Our DFT code, HSE06 single point (8 atoms, 54 k-points): 14 s on 16 vCPUs (AMD EPYC).", "Our DFT code, r²SCAN single point with band energies (8 atoms, 5×5×5 k-mesh, bands at 4 k-points): 5 s on 4 vCPUs (AMD EPYC).", "Our DFT code, r²SCAN DFPT Γ-point phonons, permittivity and Born charges with their ground state (8 atoms, 5×5×5 k-mesh, further k-points of its own for the field's response): 29 s on 16 vCPUs (AMD EPYC).", "pydefect, finite-size charge corrections, 23 runs: 2 to 3 s each on 4 vCPUs (AMD EPYC), summing to 55 s.", "Its runs, timed or not, include those on the perfect crystal, and any on an element, but not those behind its hull of competing phases."]}}